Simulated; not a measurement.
{"formula": "Na2CeO3", "space_group": "C2/m", "property": "refractive index and optical absorption", "method": {"name": "r²SCAN by independent particles, moved to HSE06's gap, without excitons, local fields, phonons or spin–orbit coupling", "program": "dft", "known_error": "In our tests on 54 crystals with direct gaps over 1.2 eV, it missed the refractive index measured below the gap by 3% on average, while Abbe numbers were about a quarter too high, and absorption near the edge was often only half the measured."}, "notes": ["r²SCAN misplaces the f levels of Ce, so the transitions from or to them are unreliable.", "The onsets share the error of HSE06's gap. In our three tests on gaps that end in an empty f level, HSE06 without spin–orbit coupling lay 0 to 1.1 eV above the measured optical gap.", "Coordinates of k are in the reciprocal axes of the conventional cell.", "The remaining notes are on the crystal's structure and ground state.", "The gap in r²SCAN is typically 20 to 30% too narrow, by our tests."], "caution": "Some of these results are doubtful; see the notes after them.", "structure": {"cell": {"a": 6.02, "b": 10.38, "c": 5.835, "beta": 110.5}, "sites": [["Na", "2a", 0, 0, 0], ["Na", "2d", 0, 0.5, 0.5], ["Na", "4g", 0, 0.3426, 0], ["Ce", "4h", 0, 0.1674, 0.5], ["O", "4i", 0.2128, 0, 0.7231], ["O", "8j", 0.2444, 0.1813, 0.2825]], "relaxed_in": "r²SCAN", "starting_structure": "a calculated one from the Alexandria database"}, "values": {"refractive_index_at_long_wavelengths": 1.87, "electronic_permittivity": 3.49, "refractive_index_at_589_nm": 1.91, "refractive_index_at_589_nm_by_polarisation": {"perpendicular to the ab plane": 1.83, "along b": 1.95, "along a": 1.96}, "birefringence_at_long_wavelengths": 0.12, "birefringence_at_589_nm": 0.135, "abbe_number": 26, "onset_of_direct_absorption_at_1_per_μm_eV": 4.6, "onset_above_band_gap_eV": 0.26, "onset_of_direct_absorption_at_10_per_μm_eV": 4.76, "direct_absorption_at_589_nm_per_μm": 0, "efficiency_of_an_ideal_solar_cell_0.5_μm_thick_by_direct_absorption_percent": 0.0}, "ground_state": {"method": "r²SCAN", "program": "dft", "energy_above_hull_meV_per_atom": 0, "magnetic_order": "none"}, "notes_on_the_results": {"notes": ["Every transition is moved up by 1.72 eV, which makes the least direct gap 4.34 eV, as in HSE06. That is also its band gap.", "The transition across r²SCAN's least direct gap, at the zone-boundary point k = (0, 0, 0.5), is forbidden or nearly so: its Kane energy 2|p|²/m is under 0.01 eV. The first transition at that point whose mean Kane energy is 1 eV or more lies 1.86 eV higher.", "The polarisations' onsets lie close together: their spread, from where one reaches 1 per μm to where all do, is 0.05 eV.", "Up to 11 eV, the mean ε₂, smoothed by 0.1 eV, has peaks of 3.2 at 5.1 eV, 4.3 at 6.5 eV, 1.9 at 7.6 eV and 4.4 at 10.3 eV.", "Spin–orbit coupling, which is left out, narrows the band gap by 0.08 eV, and may move the onsets by as much."]}, "run_times": {"this_property": ["HSE06 single point with band energies (12 atoms, 4×4×4 k-mesh, bands at 2 k-points): 31 s on 16 vCPUs (AMD EPYC).", "r²SCAN single point with independent-particle optics (12 atoms, 96 k-points, 24-point k-mesh for the optics, 109 bands, k·p interpolation between the k-points): 52 s on 4 vCPUs (Intel Xeon).", "r²SCAN single point with independent-particle optics (12 atoms, 96 k-points, 1 k-point for the optics, 44 empty bands): 12 s on 4 vCPUs (AMD EPYC).", "Together these used 13 vCPU-minutes."]}}